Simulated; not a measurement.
{"series": "Ti(CH3)I3*, on the clean faces of conductors", "what_changes": "the face", "about": "These values are gathered from the members' own records, and the series may have further members that aren't given here. A pair of members is compared in the methods that have both. The methods disagree on it if two put it in opposite orders, each by more than any stated margin, and it's otherwise too close to tell if one is within that margin. Signs are counted likewise. A percentage is null where the mean size is within the margin. Agreement between methods doesn't show that they're right.", "quantities": [{"quantity": "the energy of Ti(solid) + CH4(g) + 3 HI(g) → Ti(CH3)I3* + 2 H2(g), in eV", "methods_and_checks": ["Plane-wave PAW DFT. rev-vdW-DF2 made the structures and vibrations, from starts that learned potentials proposed, and r²SCAN+rVV10, optB88-vdW and RPBE are single points on those structures. optB88-vdW is close kin to rev-vdW-DF2, so their agreement shows little, and RPBE has no dispersion, so it binds large fragments too weakly. A star marks what is adsorbed. Each fragment is alone in its cell on a clean face, where a film that grows is crowded and rough. Energies are electronic, with no zero-point energy unless they say so. Against 9 binding energies of H, O and small molecules on Ru, Rh and Ir, derived from measurements, the mean absolute error was 0.33 eV (29% of the mean size) in rev-vdW-DF2, 0.49 (43%) in r²SCAN+rVV10, 0.33 (29%) in optB88-vdW and 0.29 (25%) in RPBE. In rev-vdW-DF2, all of them were too strong. RPBE's error is mostly that of NH₃ and two alkanes, which it binds too weakly or not at all. In rev-vdW-DF2, 7 differences between them of over 0.2 eV (0.61 on average) were 25% off, and 100% had the right sign. So rev-vdW-DF2 missed our pass mark (0.2 eV and 25%, with differences under 50% off and 85% right in sign). Trends between faces are barely tested. No measured case had a halogen, a precursor or a large ligand, or was on Mo or a compound. In all 26 whole reactions that were checked against tabulated enthalpies (of metal halides, carbonyls and RuO₄), all four methods put the way from the gaseous precursor to the film too far uphill, by a mean 1.6 to 1.9 eV a molecule (47% to 57% of the mean size). Their spread doesn't show this error, and how it's shared among the steps is unknown."], "members": [{"member": "Al₃Ti(110)", "note": "It has a moment in r²SCAN+rVV10 that differs from rev-vdW-DF2's by over 2 μB, so that energy may include the slab's own magnetism.", "rev-vdW-DF2": -5.02, "r²SCAN+rVV10": -5.42, "optB88-vdW": -5.21, "RPBE": -3.49}, {"member": "γ-TiAl(110)", "rev-vdW-DF2": -5.09, "r²SCAN+rVV10": -5.45, "optB88-vdW": -5.31, "RPBE": -3.64}], "agreement": {"margin": 0.05, "all methods but RPBE": {"on_each_member's_sign": {"agree": 2, "disagree": 0}, "on_each_pair's_order": {"agree": 0, "disagree": 0, "too_close_to_tell": 1}}, "all methods": {"on_each_member's_sign": {"agree": 2, "disagree": 0}, "on_each_pair's_order": {"agree": 0, "disagree": 0, "too_close_to_tell": 1}}, "r²SCAN+rVV10 against rev-vdW-DF2": {"on_each_member's_sign": {"agree": 2, "disagree": 0}, "on_each_pair's_order": {"agree": 0, "disagree": 0, "too_close_to_tell": 1}, "mean_difference": -0.38, "mean_absolute_difference_as_percent_of_the_mean_size": 7.5, "mean_absolute_difference_in_changes_between_members_as_percent_of_their_mean_size": 57.1}, "optB88-vdW against rev-vdW-DF2": {"on_each_member's_sign": {"agree": 2, "disagree": 0}, "on_each_pair's_order": {"agree": 1, "disagree": 0}, "mean_difference": -0.205, "mean_absolute_difference_as_percent_of_the_mean_size": 4.1, "mean_absolute_difference_in_changes_between_members_as_percent_of_their_mean_size": 42.9}, "RPBE against rev-vdW-DF2": {"on_each_member's_sign": {"agree": 2, "disagree": 0}, "on_each_pair's_order": {"agree": 1, "disagree": 0}, "mean_difference": 1.49, "mean_absolute_difference_as_percent_of_the_mean_size": 29.5, "mean_absolute_difference_in_changes_between_members_as_percent_of_their_mean_size": 114.3}}}]}